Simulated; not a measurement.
{"formula": "TlPb8O4Br9", "space_group": "P4/n", "property": "refractive index and optical absorption", "method": {"name": "r²SCAN+rVV10 by independent particles, moved to HSE06's gap, without excitons, local fields, phonons or spin–orbit coupling", "program": "dft", "known_error": "In our tests on 54 crystals with direct gaps over 1.2 eV, it missed the refractive index measured below the gap by 3% on average, while Abbe numbers were about a quarter too high, and absorption near the edge was often only half the measured."}, "notes": ["If p, d or f levels of Tl and Pb form a band edge, spin–orbit coupling mixes them, which can brighten a weak or forbidden transition, though not one that parity forbids, and can shrink the spread between polarisations.", "The onsets share the error of HSE06's gap. In our tests on ten halides of Tl or Pb, HSE06 without spin–orbit coupling missed the measured gap by 0.3 eV on average, either way.", "In our tests on five halides of Tl or Pb, HSE06's gap with the coupling was 0.4 to 1.0 eV narrower than the measured one.", "Coordinates of k are in the reciprocal axes of the conventional cell.", "The remaining notes are on the crystal's structure and ground state.", "The gap in r²SCAN+rVV10 is typically 20 to 30% too narrow, by our tests.", "With spin–orbit coupling a gap in r²SCAN+rVV10 is usually too narrow, so it needn't be nearer the real one than the gap without."], "caution": "Some of these results are doubtful; see the notes after them.", "structure": {"origin_choice": 2, "cell": {"a": 12.287, "c": 8.18}, "sites": [["Tl", "2c", 0.25, 0.25, 0.3314], ["Pb", "8g", 0.017, 0.6693, 0.1737], ["Pb", "8g", 0.1098, 0.694, 0.6464], ["O", "8g", 0.1418, 0.7038, 0.3712], ["Br", "2a", 0.25, 0.75, 0], ["Br", "8g", 0.0402, 0.1308, 0.1156], ["Br", "8g", 0.0685, 0.1301, 0.5922]], "relaxed_in": "r²SCAN+rVV10", "starting_structure": "a calculated one from the Materials Project"}, "values": {"refractive_index_at_long_wavelengths": 2.25, "electronic_permittivity": 5.05, "refractive_index_at_589_nm": 2.36, "refractive_index_at_589_nm_by_polarisation": {"across c": 2.37, "along c": 2.33}, "birefringence_at_long_wavelengths": 0.026, "birefringence_at_589_nm": 0.033, "abbe_number": 16, "onset_of_direct_absorption_at_1_per_μm_eV": 3.87, "onset_above_band_gap_eV": 0.17, "onset_of_direct_absorption_at_10_per_μm_eV": 4.09, "direct_absorption_at_589_nm_per_μm": 0, "efficiency_of_an_ideal_solar_cell_0.5_μm_thick_by_direct_absorption_percent": 0.3}, "ground_state": {"method": "r²SCAN+rVV10", "program": "dft", "energy_above_hull_meV_per_atom": 0, "magnetic_order": "none"}, "notes_on_the_results": {"notes": ["Every transition is moved up by 0.51 eV, which makes the least direct gap 3.72 eV, as in HSE06. The band gap in HSE06 is 3.70 eV, and without phonons nothing is absorbed between the two.", "The transition across r²SCAN+rVV10's least direct gap, at a point near k = (0.08, 0.19, 0), is weak: its Kane energy 2|p|²/m is 0.24 eV, as a mean over polarisations (0.00 across c and 0.73 along c). The first transition at that point whose mean Kane energy is 1 eV or more lies 0.49 eV higher.", "Some polarisation reaches 1 per μm at 3.74 eV, and at 3.89 eV all of them do, a spread of 0.14 eV. By axis, it is first reached at 3.89 eV across c and 3.74 eV along c.", "Up to 11 eV, the mean ε₂, smoothed by 0.1 eV, has a peak of 9.6 at 5.5 eV.", "Spin–orbit coupling, which is left out, narrows the least direct gap by 0.46 eV, and may move the onsets by as much.", "The remaining notes are on the crystal's structure and ground state.", "The ground state's band edges weren't searched for again with spin–orbit coupling, so its gap with that may be too wide."]}, "run_times": {"this_property": ["HSE06 single point with band energies (44 atoms, 4 k-points, bands at 7 k-points): 56 s on 32 vCPUs (AMD EPYC).", "r²SCAN+rVV10 single point with independent-particle optics (44 atoms, 16 k-points, 430 bands, k·p interpolation between the k-points): 1.7 min on 16 vCPUs (Intel Xeon).", "r²SCAN+rVV10 single point with independent-particle optics (44 atoms, 16 k-points, 1 k-point for the optics, 92 empty bands): 41 s on 16 vCPUs (AMD EPYC).", "Together these used 69 vCPU-minutes."]}}